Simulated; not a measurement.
{"formula": "YCuZnGe2", "space_group": "I-4m2", "property": "electric field gradients and quadrupole couplings", "method": {"name": "r²SCAN", "program": "dft", "known_error": "In our tests on 74 crystals, 83 quadrupole couplings of various elements lay typically 10% from the measured ones, and within 25% four times in five, though small ones can be far off."}, "notes": ["The gradients are for atoms at rest. Vzz is the tensor's principal value of largest size. A coupling is the size of eQVzz/h, for the isotope's tabulated quadrupole moment Q (Stone, IAEA, INDC(NDS)-0833, 2021)."], "caution": "Some of these results are doubtful; see the notes after them.", "structure": {"cell": {"a": 4.059, "c": 10.62}, "sites": [["Y", "2a", 0, 0, 0], ["Cu", "2c", 0, 0.5, 0.25], ["Zn", "2d", 0, 0.5, 0.75], ["Ge", "4e", 0, 0, 0.3839]], "relaxed_in": "r²SCAN", "starting_structure": "a calculated one from the Alexandria database"}, "values": {"sites": {"Y": {"Vzz_1e21_V_per_m2": 2.12, "asymmetry": 0.0}, "Cu": {"Vzz_1e21_V_per_m2": -1.24, "asymmetry": 0.0, "Vzz_axis": "along c", "isotope": "63Cu", "quadrupole_coupling_size_MHz": 6.57, "highest_NQR_line_MHz": 3.29}, "Zn": {"Vzz_1e21_V_per_m2": -1.54, "asymmetry": 0.0, "isotope": "67Zn", "quadrupole_coupling_size_MHz": 4.53, "highest_NQR_line_MHz": 1.36}, "Ge": {"Vzz_1e21_V_per_m2": 8.04, "asymmetry": 0.26, "isotope": "73Ge", "quadrupole_coupling_size_MHz": 38.1, "highest_NQR_line_MHz": 6.31}}}, "ground_state": {"method": "r²SCAN", "program": "dft", "energy_above_hull_meV_per_atom": 68, "magnetic_order": "none"}, "notes_on_the_results": {"notes": ["By Löwdin's projections, Cu's d orbitals hold 9.74 electrons, and dxy + dx²−y² − (dxz + dyz)/2 − dz² is +0.02, with z along the axis of Vzz. These counts move charge from anions to cations, so they compare only between sites with like neighbours, and to about 0.03 electron. A positive imbalance makes Vzz more positive, but uneven p orbitals, which aren't counted, often outweigh it.", "At Y, Zn and Ge, a coarser mesh of k-points may change the gradient by up to a quarter, or by 0.04 × 10²¹ V/m² where it is small."]}, "run_times": {"this_property": ["r²SCAN single point with electric field gradients, 2 runs (5 atoms): 16 s (2,048 k-points) and 26 s (4,608 k-points) on 4 vCPUs (AMD EPYC).", "r²SCAN single point (5 atoms, 972 k-points): 11 s on 4 vCPUs (AMD EPYC).", "Together these used 3.5 vCPU-minutes."]}}